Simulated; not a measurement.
{"formula": "CoMn2(PO4)3", "space_group": "P-1", "property": "relaxed structure and formation energy", "method": {"name": "r²SCAN+U (U = 2.3 eV on Co and 1.7 eV on Mn)", "program": "dft", "known_error": "On oxides and halides with a U in our tests, it missed measured formation enthalpies by 0.03 eV per atom and volumes by 1% on average. Its competing phases and elements may have used any of our builds. Put on one zero, their energies agreed within 0.13 meV per atom in nine of ten, but about one magnetic run in fifty ended in another state."}, "notes": ["A learned potential took the relaxation's first steps, and DFT finished it. No distortion of lower symmetry was looked for, except any that an order of spins or orbitals brings, so the crystal may be unstable against one.", "The hull is built from a list of measured and predicted phases of these elements, in the same method. Most of those were relaxed by a learned potential and then loosely by DFT, which in a few left the potential's cell as it was.", "The energies of the metals with a U, and of O₂, F₂ and Cl₂, each have a shift that is fitted to measured formation enthalpies.", "A label such as Co1 counts that element's sites, in the structure's order.", "The formation energy is relative to Co's fitted energy, Mn's fitted energy, black P (measured enthalpies usually start from red P or else from white P, which lies higher) and O₂'s fitted energy.", "In our tests on oxides, the gap in r²SCAN with a U missed measured ones by 0.5 eV on average, and was about as often too wide as too narrow.", "r²SCAN+U can choose the wrong magnetic order, or give one to a crystal that really has none.", "With a U, an order of the d orbitals can distort a crystal far more than it really does."], "caution": "Some of these results are doubtful; see the notes after them.", "structure": {"cell": {"a": 8.214, "b": 8.401, "c": 8.422, "alpha": 118.94, "beta": 119.04, "gamma": 90.3}, "sites": [["Co", "1a", 0, 0, 0], ["Co", "1e", 0.5, 0.5, 0], ["Mn", "2i", 0.1381, 0.8545, 0.7119], ["Mn", "2i", 0.3584, 0.6424, 0.2843], ["P", "2i", 0.0474, 0.5451, 0.7972], ["P", "2i", 0.2498, 0.0378, 0.4963], ["P", "2i", 0.4601, 0.2552, 0.2192], ["O", "2i", 0.0263, 0.3929, 0.592], ["O", "2i", 0.0597, 0.7443, 0.8314], ["O", "2i", 0.0872, 0.0574, 0.3169], ["O", "2i", 0.1178, 0.4953, 0.1779], ["O", "2i", 0.1896, 0.0045, 0.6233], ["O", "2i", 0.2502, 0.5672, 0.9867], ["O", "2i", 0.2591, 0.1045, 0.0526], ["O", "2i", 0.3116, 0.8767, 0.3732], ["O", "2i", 0.3829, 0.8115, 0.8169], ["O", "2i", 0.4151, 0.2351, 0.6748], ["O", "2i", 0.4506, 0.4257, 0.1871], ["O", "2i", 0.4908, 0.6789, 0.5545]], "relaxed_in": "r²SCAN+U (U = 2.3 eV on Co and 1.7 eV on Mn)", "before_relaxation": {"source": "a calculated one from the Materials Project", "space_group": "R-3c", "cell": {"a": 8.622, "c": 20.688}, "sites": [["Co", "6b", 0, 0, 0], ["Mn", "12c", 0, 0, 0.1425], ["P", "18e", 0.2923, 0, 0.25], ["O", "36f", 0.002, 0.1986, 0.1878], ["O", "36f", 0.0185, 0.183, 0.9247]]}}, "values": {"formation_energy_eV_per_atom": -2.178, "energy_above_hull_meV_per_atom": 34, "band_gap_eV": 0.84, "gap_is_direct": false, "least_direct_gap_eV": 0.94, "density_g_per_cm3": 3.57, "volume_Å3_per_atom": 11.73, "magnetic_order": "ferrimagnetic", "kind_of_order_is_decided_in_this_method": false, "net_moment_μB_per_formula_unit": 3.0, "dimensions_of_bonding": 3, "is_polar": false, "nearest_neighbours_Å": {"P–O": 1.49, "Mn–O": 1.84, "Co–O": 2.05}, "neighbours": {"Co1": "6 O (2 at 2.05, 2 at 2.15 and 2 at 2.18 Å)", "Co2": "6 O (2 at 2.10, 2 at 2.15 and 2 at 2.27 Å)", "Mn1": "6 O at 1.88 to 2.24 Å [MnO₆ octahedron, uneven bonds, angles 77 to 100°]", "Mn2": "6 O at 1.84 to 1.94 Å [MnO₆ octahedron, angles 80 to 98°]", "P1, P2 and P3": "4 O at 1.49 to 1.58 Å", "O1, O4, O5, O8, O9 and O12": "1 P at 1.49 to 1.53 Å and 1 Mn at 1.84 to 2.04 Å (P–O–Mn 150 to 158°)", "O2, O3, O6, O10 and O11": "1 P at 1.54 to 1.58 Å, 1 Mn at 1.91 to 1.95 Å and 1 Co at 2.10 to 2.27 Å", "O7": "1 P at 1.52 Å, 1 Co at 2.05 Å and 1 Mn at 2.24 Å"}, "shortest_distances_of_other_pairs_Å": {"Co–Mn": 2.91}, "lowest_mixture_of_other_formulas": [{"formula": "MnPO4", "space_group": "P2_1/c", "share_of_atoms": 0.667, "formation_energy_eV_per_atom": -2.34, "structure_is_by_analogy": true}, {"formula": "Co2P2O7", "space_group": "P2_1/c", "share_of_atoms": 0.306, "formation_energy_eV_per_atom": -2.133, "structure_is_from": "the Materials Project"}, {"formula": "O2", "share_of_atoms": 0.028}], "energy_above_that_mixture_meV_per_atom": 34}, "notes_on_the_results": {"notes": ["The crystal's relaxation began in space group R-3c with 36 atoms in the primitive cell, and didn't keep that symmetry.", "Through its 6 O, each Co shares faces with 2 Mn, and corners with 6 P. Through its 6 O, each Mn shares a face with 1 Co, and corners with 6 P. Through its 4 O, each P shares corners with 2 Co and 4 Mn.", "No other structure of this formula was found to lie lower.", "The magnetic order is undecided, since the lowest states are too close to rank with confidence.", "Occupations of the d shells' natural orbitals, out of 1 for each spin, with U = 2.3 eV on Co and 1.7 eV on Mn: Co2, majority 1.00 × 3, 0.99 × 2 and minority 1.00, 0.99, 0.11, 0.07, 0.03; Co1, majority 1.00 × 3, 0.99 × 2 and minority 1.00, 0.99, 0.10, 0.08, 0.03; Mn2, majority 0.99 × 3, 0.47, 0.45 and minority 0.29 × 2, 0.15, 0.14, 0.11; Mn1, majority 0.99 × 3, 0.97, 0.39 and minority 0.23, 0.14, 0.09, 0.07, 0.06.", "The electrons with a U may settle in several states, and this is the lowest that a search found in this cell. The orbitals with a U have less symmetry than the starting structure, and the atoms were free to follow.", "The band gap runs from the top of the valence bands at the zone-boundary point k = (0.5, 0, −0.5) in the majority spin to the bottom of the conduction bands at the zone-boundary point k = (0, 0, 0.5) in the other. The least direct gap within one spin lies at a point near k = (0.01, 0, −0.33). Here k is in the reciprocal axes of the conventional cell."]}, "run_times": {"relaxation_and_ground_state": ["The learned potential PET-OMat, first guess at the structure, which DFT may not use (36 atoms): 9 s on 4 vCPUs (Intel Xeon).", "r²SCAN+U single point (36 atoms, 3×3×3 k-mesh, spin-polarised): 71 s on 4 vCPUs (AMD EPYC).", "r²SCAN+U single point, 2 runs (36 atoms, 3×3×3 k-mesh, spin-polarised): 4.0 to 4.6 min each on 16 vCPUs (AMD EPYC).", "r²SCAN+U search for the lowest filling of the orbitals, with its SCF unconverged (36 atoms, 9 k-points, spin-polarised, light settings): 43 min on 4 vCPUs (AMD EPYC).", "r²SCAN+U single point, 4 runs (36 atoms, 3×3×3 k-mesh, spin-polarised): 60 s to 2.6 min each on 4 vCPUs (AMD EPYC), summing to 7.7 min.", "r²SCAN+U single point, 93 runs (spin-polarised): from 12 s (36 atoms, 24 k-points) to 14 min (72 atoms, 108 k-points) on 16 vCPUs, summing to 2.5 h.", "r²SCAN+U relaxation, 9 runs (spin-polarised): from 54 s (36 atoms, 5×5×5 k-mesh, 2 steps) to 25 min (72 atoms, 108 k-points, 8 steps) on 16 vCPUs, summing to 58 min.", "r²SCAN+U search for the lowest filling of the orbitals, 2 runs (36 atoms, spin-polarised, light settings): 3.5 min (9 k-points) and 11 min (8 k-points) on 4 vCPUs.", "r²SCAN+U search for the lowest filling of the orbitals (72 atoms, 4 k-points, spin-polarised, light settings): 5.8 min on 16 vCPUs (AMD EPYC).", "r²SCAN+U single point with band energies, 3 runs (36 atoms, 5×5×5 k-mesh, spin-polarised): from 1.8 min (bands at 15 k-points) to 3.5 min (bands at 230 k-points) on 16 vCPUs (AMD EPYC), summing to 7.5 min.", "Together these used 66 vCPU-hours."]}}